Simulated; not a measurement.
{"formula": "Ba3Mn2O8", "space_group": "R-3m", "property": "dielectric response", "method": {"name": "PBEsol+U (U = 3.9 eV on Mn) perturbation theory, at 0 K, in its magnetic order", "program": "dft", "known_error": "In our tests of PBEsol on magnetic insulators, nearly all with a U, the electronic permittivity was typically 17% above the measured one (17 crystals, whose mean errors ran from 5 to 40%), and the static one typically 15% off, mostly too high, and at worst by about 43% (19, many measured at room temperature)."}, "notes": ["The indices and the reflectance, at normal incidence, hold well below the gap and above the vibrations, and the polarisability is by Clausius and Mossotti's relation. A single permittivity is a mean over directions, and the single index and the reflectance follow from the mean electronic permittivity. The principal indices are listed lowest first, and the birefringence is their spread.", "Tensors have x along a and y in the plane of a and b, and a Born tensor is that of the atom at its site's listed position, with a row for each direction of the field. An element's sites are numbered in the structure's order.", "The listed frequencies are harmonic, at Γ and transverse, with each degenerate set given once. Stability away from Γ wasn't calculated.", "The remaining notes are on the crystal's structure and ground state.", "In our tests on oxides, the gap in r²SCAN with a U missed measured ones by 0.5 eV on average, and was about as often too wide as too narrow.", "r²SCAN+U can choose the wrong magnetic order, or give one to a crystal that really has none."], "caution": "Some of these results are doubtful; see the notes after them.", "structure": {"cell": {"a": 5.718, "c": 21.439}, "sites": [["Ba", "3a", 0, 0, 0], ["Ba", "6c", 0, 0, 0.2069], ["Mn", "6c", 0, 0, 0.4071], ["O", "6c", 0, 0, 0.329], ["O", "18h", 0.1608, 0.8392, 0.5657]], "relaxed_in": "r²SCAN+U (U = 1.7 eV on Mn)", "starting_structure": "a measured one from the Crystallography Open Database"}, "values": {"static_permittivity": null, "electronic_permittivity": 4.48, "ionic_permittivity": null, "refractive_index": 2.12, "principal_refractive_indices": [2.113, 2.119, 2.119], "birefringence": 0.007, "reflectance_below_the_gap": 0.128, "electronic_polarisability_Å3_per_formula_unit": 25.3, "static_permittivity_tensor": null, "electronic_permittivity_tensor": [[4.49, 0, 0], [0, 4.49, 0], [0, 0, 4.46]], "born_charges_e": [{"site": "Ba1", "mean": 2.78, "tensor": [[3.01, 0, 0], [0, 3.01, 0], [0, 0, 2.31]]}, {"site": "Ba2", "mean": 3.18, "tensor": [[2.94, 0, 0], [0, 2.94, 0], [0, 0, 3.65]]}, {"site": "Mn", "mean": 3.34, "tensor": [[3.3, 0, 0], [0, 3.3, 0], [0, 0, 3.43]]}, {"site": "O1", "mean": -1.83, "tensor": [[-1.06, 0, 0], [0, -1.06, 0], [0, 0, -3.35]]}, {"site": "O2", "mean": -2.03, "tensor": [[-2.6, 0.64, 0.51], [0.64, -1.85, -0.29], [0.56, -0.33, -1.63]]}], "infrared_active_frequencies_cm-1": [26, 101, 130, 157, 163, 292, 312, 324, 747, 772, 821], "permittivity_that_each_adds": null, "other_optical_frequencies_cm-1": [101, 101, 115, 128, 133, 170, 171, 295, 318, 382, 740, 790, 805], "highest_polar_longitudinal_frequency_cm-1": 876}, "ground_state": {"method": "r²SCAN+U", "program": "dft", "energy_above_hull_meV_per_atom": 0, "magnetic_order": "antiferromagnetic"}, "notes_on_the_results": {"notes": ["Perturbation theory here doesn't take r²SCAN+U with spin, so the crystal was relaxed again in PBEsol+U, with a U of 3.9 eV on Mn. These results are for that crystal, and the structure that is given is the one from which it began. The new cell is 2.7% smaller, and its gap on the k-mesh is 1.78 eV.", "The static permittivity is too unsure to count as a result. It rests on a polar vibration so soft, at 26 cm⁻¹, that a small error in the forces would change it by more than a fifth. As calculated, the static permittivity would be 72.9 in the plane of a and b and 12.9 along c, with a mean of 52.9. The polar vibrations' mean frequency, weighted by what each adds and taken over inverse squares, is only roughly 29 cm⁻¹.", "The lowest optical vibration's kinetic energy is 58% Ba and 39% O, and the highest one's 91% O.", "The structure's symmetry forbids piezoelectricity."]}, "run_times": {"this_property": ["PBEsol+U single point, 5 runs (13 atoms, spin-polarised): from 6 s (36 k-points, light settings) to 38 s (196 k-points) on 4 vCPUs (Intel Xeon), summing to 91 s.", "PBEsol+U search for the lowest filling of the orbitals, 2 runs (13 atoms, 16 k-points, spin-polarised, light settings): 5 to 7 s each on 4 vCPUs (Intel Xeon).", "PBEsol+U relaxation (13 atoms, 4×4×4 k-mesh, spin-polarised, 7 steps): 1.8 min on 4 vCPUs (Intel Xeon).", "PBEsol+U single point with band energies (13 atoms, 196 k-points, bands at 52 k-points, spin-polarised): 25 s on 16 vCPUs (AMD EPYC).", "PBEsol+U single point with band energies, 2 runs (13 atoms, 196 k-points, spin-polarised): 44 s (bands at 28 k-points) and 46 s (bands at 22 k-points) on 4 vCPUs (Intel Xeon).", "PBEsol+U DFPT Γ-point phonons, permittivity and Born charges with their ground state (13 atoms, 108 k-points, 144-point k-mesh for the field's response in a reduced basis, spin-polarised): 7.1 min on 16 vCPUs (Intel Xeon).", "Together these used 2.3 vCPU-hours."]}}